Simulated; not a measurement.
{"formula": "Ba3Mn2RuO9", "space_group": "R3m", "property": "refractive index and optical absorption", "method": {"name": "r²SCAN+U by independent particles, moved to HSE06's gap, without excitons, local fields, phonons or spin–orbit coupling", "program": "dft", "known_error": "We have no test on magnets, and in our tests on 54 other crystals with direct gaps over 1.2 eV, it missed the refractive index measured below the gap by 3% on average."}, "notes": ["The onsets share the error of HSE06's gap. In our tests on 44 magnetic insulators of 3d metals, HSE06 missed the measured gap, mostly an edge of absorption, by 0.7 eV on average, and was usually too wide.", "The remaining notes are on the crystal's structure and ground state.", "r²SCAN+U can choose the wrong magnetic order, or give one to a crystal that really has none."], "caution": "Some of these results are doubtful; see the notes after them.", "values": {"refractive_index_at_long_wavelengths": 2.34, "electronic_permittivity": 5.5, "refractive_index_at_589_nm": 2.56, "refractive_index_at_589_nm_by_polarisation": {"across c": 2.46, "along c": 2.75}, "birefringence_at_long_wavelengths": 0.205, "birefringence_at_589_nm": 0.37, "abbe_number": null, "onset_of_direct_absorption_at_1_per_μm_eV": 2.18, "onset_above_band_gap_eV": 0.39, "onset_of_direct_absorption_at_10_per_μm_eV": 2.75, "direct_absorption_at_589_nm_per_μm": 0.14, "efficiency_of_an_ideal_solar_cell_0.5_μm_thick_by_direct_absorption_percent": 17.3}, "structure": {"cell": {"a": 5.711, "c": 21.327}, "sites": [["Ba", "3a", 0, 0, 0], ["Ba", "3a", 0, 0, 0.217], ["Ba", "3a", 0, 0, 0.4371], ["Mn", "3a", 0, 0, 0.7204], ["Mn", "3a", 0, 0, 0.8366], ["Ru", "3a", 0, 0, 0.6014], ["O", "9b", 0.1466, 0.8534, 0.7776], ["O", "9b", 0.1706, 0.8294, 0.5508], ["O", "9b", 0.1831, 0.8169, 0.3302]], "relaxed_in": "r²SCAN+U (U = 1.7 eV on Mn)", "starting_structure": "a calculated one from the Materials Project"}, "ground_state": {"method": "r²SCAN+U", "program": "dft", "energy_above_hull_meV_per_atom": 12, "magnetic_order": "antiferromagnetic", "kind_of_order_is_decided_in_this_method": false}, "notes_on_the_results": {"notes": ["Every transition is moved up by 1.36 eV, which makes the least direct gap 1.85 eV, as in HSE06. The band gap in HSE06 is 1.80 eV, and without phonons nothing is absorbed between the two.", "The transition across r²SCAN+U's least direct gap is forbidden or nearly so: its Kane energy 2|p|²/m is under 0.01 eV. No transition at that point up to 3.0 eV higher has a mean Kane energy of 1 eV.", "Direct absorption that is under 1 per μm, but can still matter in a thick piece, begins at the least direct gap of 1.85 eV.", "Some polarisation reaches 1 per μm at 1.89 eV, but from 2.01 to 2.17 eV none does, and only at 2.21 eV do they all. By axis, it is first reached at 2.19 eV across c and 2.17 eV along c. In between, the strongest absorption falls back to 0.27 per μm, at 2.14 eV.", "Up to 9 eV, the mean ε₂, smoothed, has 5 peaks, of which the lowest in energy and the most prominent are 2.4 at 2.8 eV, 5.6 at 4.5 eV, 6.0 at 5.9 eV and 4.8 at 6.9 eV.", "Light of 589 nm lies above the direct gap, so the index there is the real part of a complex one, which we haven't tested and which can change fast with the wavelength. The mean index rises by 0.2003 from 656 to 486 nm, for an Abbe number of 7.8, which doesn't count, since the crystal absorbs at or near those wavelengths.", "Sunlight (AM1.5G) offers 19.7 mA/cm² above the band gap of 1.80 eV, of which a film 500 nm thick on a mirror, with no reflection at its front, absorbs 12.6 by direct transitions. With only the radiative loss of a perfect absorber with that gap, a film's efficiency would be 17.3%. That is as uncertain as the absorption near the edge.", "The shift exceeds the gap that it corrects, so the strength of the absorption near the edge is uncertain. Where that absorption is strong, the index is uncertain too, even at long wavelengths. In a magnet one shift for all transitions is crude, and those within an ion's own shell, which colour many such crystals, are missing. Its magnetic order, with its orbitals, has less symmetry than the given structure, and so adds to any difference between polarisations. Domains, or warmth, would average that part out.", "The order of its spins splits polarisations that the given structure makes alike, so the spread of the onsets is unsure, and the birefringence may owe something to that order.", "A weaker band lies below the main absorption, and the onset at 1 per μm may be either's.", "HSE06 can hold up moments and open a false gap in a compound of a 4d or 5d metal that is really a metal, as many ruthenates and molybdates are.", "The remaining notes are on the crystal's structure and ground state.", "The magnetic order is in doubt, since the runs that ranked the orders may have filled the orbitals differently.", "In its magnetic order, a distortion strains the crystal by up to 0.7% and shifts atoms by up to 0.03 Å, which is averaged out in the structure that is given.", "The crystal has moments on Ru, which has no U, and in our tests on such compounds the gap in r²SCAN+U was typically a third of HSE06's.", "The ground state leaves out spin–orbit coupling, which is strong on Ru, and can change or remove the moments, and with them the order and any gap."]}, "run_times": {"this_property": ["HSE06 single point with band energies (30 atoms, 24 k-points, bands at 5 k-points, spin-polarised): 2.1 min on 16 vCPUs (AMD EPYC).", "r²SCAN+U single point with independent-particle optics, 2 runs (30 atoms, 100 k-points, spin-polarised): 2.3 min (1 k-point for the optics, 95 empty bands) and 47 min (148 empty bands) on 16 vCPUs (AMD EPYC).", "Together these used 14 vCPU-hours."]}}